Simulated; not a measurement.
{"fragment": "CCHCH(C)O", "formula": "C4H2O", "face": "Ir(211)", "about": "Part of a network of reactions for the thermal atomic layer deposition of Ir on itself. The slab was cut from the crystal at rev-vdW-DF2's lattice (a = 3.859 Å), and is 8.5 Å thick, with its lowest 50% of atoms held. It has (111) terraces three atoms wide, between (100) steps. In rev-vdW-DF2's tests of this slab with Cl, CO and an adatom, a finer k-mesh than the energies' moved an energy of adsorption by up to 0.008 eV (0.4%), a wider cell (where the site was the same) by 0.009 eV (0.5%), and more held layers by 0.02 eV (1.2%), where the percentages are of those energies' mean size.", "method": "Plane-wave PAW DFT. rev-vdW-DF2 made the structures and vibrations, from starts that learned potentials proposed, and r²SCAN+rVV10, optB88-vdW and RPBE are single points on those structures. optB88-vdW is close kin to rev-vdW-DF2, so their agreement shows little, and RPBE has no dispersion, so it binds large fragments too weakly. A star marks what is adsorbed. Each fragment is alone in its cell on a clean face, where a film that grows is crowded and rough. Energies are electronic, with no zero-point energy unless they say so. The slab is Ir72, with its lowest 36 atoms held, in a cell of 1.09 nm² by 25 Å, with a dipole correction. Its k-mesh is 2×2 shifted for structures and 3×3 shifted for energies, which are extrapolated from a Gaussian smearing of 0.2 eV. Each energy had a search for lower electronic states. rev-vdW-DF2's also tested for a magnet, and the other methods have spin only where it found one. Free molecules and solids were relaxed in rev-vdW-DF2 too, in cells and meshes of their own, and each method has one cutoff for them and the slab. Atoms count as bonded within 1.22 times the sum of their covalent radii plus 0.1 Å, and hollows of different stacking aren't told apart. Wavenumbers are with the slab held still, so by the reduced mass the stretch of a bond to one of its atoms is too low, by up to about half where that atom is much the lighter.", "search": "The learned potential PET-MAD relaxed 112 starts, which were made by docking it at random sites. It then tried 96 changes to the lowest. Another learned potential relaxed 144 more starts. DFT relaxed 5 of the proposed structures.", "known_errors": ["Against 9 binding energies of H, O and small molecules on Ru, Rh and Ir, derived from measurements, the mean absolute error was 0.33 eV (29% of the mean size) in rev-vdW-DF2, 0.49 (43%) in r²SCAN+rVV10, 0.33 (29%) in optB88-vdW and 0.29 (25%) in RPBE. In rev-vdW-DF2, all of them were too strong. RPBE's error is mostly that of NH₃ and two alkanes, which it binds too weakly or not at all. In rev-vdW-DF2, 7 differences between them of over 0.2 eV (0.61 on average) were 25% off, and 100% had the right sign. So rev-vdW-DF2 missed our pass mark (0.2 eV and 25%, with differences under 50% off and 85% right in sign). Trends between faces are barely tested. No measured case had a halogen, a precursor or a large ligand, or was on Mo or a compound.", "A random 75 early fragments were searched again, about three times as hard and from another seed. In rev-vdW-DF2 that found a state over 0.1 eV lower (3% of a mean formation energy) in 6 of them, by at most 0.8 eV. The larger ones among them had had about 50 to 65 starts on PET-MAD, where later ones have 112."], "first_starts_that_became_something_else_on_PET-MAD": {"CCHC(C)O* + H*": 7, "CCHCHCO*": 4, "cyclo[CCH(CHC)O]*": 4, "CCHCCHO*": 3, "others": 6}, "formation_energy_eV": {"reaction": "4 CH4(g) + H2O(g) → CCHCH(C)O* + 8 H2(g)", "rev-vdW-DF2": 4.54, "r²SCAN+rVV10": 4.83, "optB88-vdW": 4.75, "RPBE": 6.52, "range": "1.98 eV, 38% of their mean size (0.29 eV without RPBE)", "signs": "agree"}, "in_rev-vdW-DF2": {"bonded": "C to 3 Ir (×2); C to 1 Ir; O to 2 Ir", "bonds_to_the_slab_Å": {"C1–Ir(s)": [2.02, 2.04, 2.07], "C2–Ir(s)": [2.2], "C6–Ir(s)": [1.97, 2.02, 2.09], "O7–Ir(s)": [2.09, 2.12]}, "own_bonds_Å": {"C1–C2": 1.47, "C2–H3": 1.1, "C2–C4": 1.56, "C4–H5": 1.1, "C4–C6": 1.5, "C4–O7": 1.47}, "bader_charge_e": -1.11, "bader_charges_e": {"C1": -0.35, "C2": -0.08, "H3": 0.06, "C4": 0.45, "H5": 0.06, "C6": -0.36, "O7": -0.89}, "work_function_eV": {"clean": 5.53, "with_it": 5.16}, "d_band_centre_of_the_bonded_atoms_when_clean_eV": -2.15, "largest_move_of_a_slab_atom_Å": 0.2, "wavenumbers_cm-1": "282 314 358 378 436 448 476 526 586 649 726 802 858 887 1065 1098 1137 1210 1246 2946 2999", "poses_and_their_eV_above_it_on_the_structures_mesh": [["C to 3 Ir (×2); C to 1 Ir; O to 2 Ir", 0.0], ["C to 3 Ir (×2); C to 1 Ir; O to 1 Ir", 0.11], ["C to 2 Ir; C to 3 Ir; O to 2 Ir", 0.27], ["C to 3 Ir; C to 1 Ir; C to 2 Ir; O to 1 Ir", 0.31], ["C to 2 Ir; C to 3 Ir; O to 1 Ir", 0.58]], "structure_Å": "C1 0.00 0.00 0.16; C2 -0.99 -0.22 1.23; H3 -0.67 -0.71 2.16; C4 -2.04 0.93 1.40; H5 -1.98 1.52 2.33; C6 -1.98 1.75 0.14; O7 -3.30 0.17 1.42; Ir(s) -1.24 0.55 -1.41; Ir(s) 0.91 -1.19 -1.22; Ir(s) 1.26 1.40 -0.58; Ir(s) -2.53 -1.33 0.12; Ir(s) -3.36 2.29 -1.24; Ir(s) -0.85 3.18 -0.60; Ir(s) -4.86 0.55 0.09"}, "run_times": ["a search for a fragment's poses with the learned potential PET-MAD (79 atoms): 497 s on 16 vCPUs (Intel Xeon).", "relaxations with a learned potential, and not DFT (79 atoms): 44 s on one shared H100.", "rev-vdW-DF2 relaxation of a slab, 6 runs (72 to 79 atoms): 37 to 242 s each on 16 vCPUs (AMD EPYC, Intel Xeon).", "rev-vdW-DF2 single point on a slab, with a search for lower electronic states, 3 runs (72 to 79 atoms): 23 to 395 s each on 16 vCPUs (AMD EPYC).", "r²SCAN+rVV10 single point on a slab, with a search for lower electronic states, 2 runs (72 to 79 atoms): 120 to 356 s each on 16 vCPUs (AMD EPYC).", "optB88-vdW single point on a slab, with a search for lower electronic states, 2 runs (72 to 79 atoms): 48 to 57 s each on 16 vCPUs (AMD EPYC).", "RPBE single point on a slab, with a search for lower electronic states, 2 runs (72 to 79 atoms): 37 to 42 s each on 16 vCPUs (AMD EPYC).", "rev-vdW-DF2 force constants of an adsorbate by finite differences in the DFT code, 2 runs (79 atoms): 610 to 631 s each on 16 vCPUs (Intel Xeon)."]}